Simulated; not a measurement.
{"formula": "CsSCN", "space_group": "Pnma", "property": "the elastic constants, and the bulk, shear and Young's moduli", "method": {"name": "small strains, starting from the crystal as relaxed in PBE", "program": "our DFT code", "run_in": "PBE", "as_run": ["Our DFT code strained the relaxed crystal, in PBE."], "by_quantity": ["elastic constant C₁₁, elastic constant C₁₂, elastic constant C₁₃, elastic constant C₃₃, elastic constant C₄₄, elastic constant C₆₆: PBE; from a calculation that gave no moduli"], "in_general": "The cell is strained slightly along each independent direction, its atoms are relaxed, and the elastic constants are read from the stresses, in the ground state's own method and magnetic order. The moduli are Hill's means for a dense polycrystal at 0 K. They say how a perfect crystal gives at first, and nothing of when it yields or breaks. Our DFT code, VASP or ABINIT gives the forces and stresses, and our own scripts fit the constants to them. Outside our DFT code they also relax the atoms, and they correct VASP's stress for its cutoff."}, "notes": ["Our DFT code strained the relaxed crystal, in PBE."], "caution": "Some of these results are doubtful; see the notes after them.", "values": {"bulk_modulus_in_GPa": null, "shear_modulus_in_GPa": null, "Young's_modulus_in_GPa": null}, "structure": {"cell": {"a": 8.219, "b": 6.598, "c": 8.51}, "sites": [["Cs", "4c", 0.1867, 0.25, 0.0987], ["C", "4c", 0.1884, 0.25, 0.5533], ["N", "4c", 0.2991, 0.25, 0.4633], ["S", "4c", 0.0376, 0.25, 0.6796]], "relaxed_in": "PBE", "starting_structure": "a calculated one from the Materials Project"}, "notes_on_the_results": {"notes": ["Elastic constants in GPa (atoms relaxed under strains of about 1%, x along a and y in the plane of a and b): C₁₁ = 16.0, C₁₂ = 3.4, C₁₃ = 9.6, C₂₂ = 10.2, C₂₃ = 0.8, C₃₃ = 17.8, C₄₄ = 0.2, C₅₅ = 5.7, C₆₆ = 1.6.", "Hill's mean would give a bulk modulus of 7.3 GPa and a shear modulus of 2.1 GPa. Those may be far off, and don't count as results, since the strain ε₄ costs too little to tell whether the crystal is mechanically stable."]}, "run_times": {"this_calculation": ["Our DFT code, PBE relaxation in a fixed cell for the elastic constants, 7 runs (16 atoms, 54 k-points): from 5 s (3 steps) to 16 s (4 steps) on 16 vCPUs, summing to 72 s."]}}